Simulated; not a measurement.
{"step": "Rh(acac)3* → Rh(CH3C(O)CHC(CH2)O)(acac)2* + H*", "covered_by": "CH3*, 1 in the cell, or 0.6 a nm²", "abbreviations": {"acac": "acetylacetonate, C5H7O2"}, "face": "Rh(211)", "about": "Part of a network of reactions for the thermal atomic layer deposition of Rh on itself. The slab was cut from the crystal at rev-vdW-DF2's lattice (a = 3.811 Å), and is 8.4 Å thick, with its lowest 50% of atoms held. It has (111) terraces three atoms wide, between (100) steps. In rev-vdW-DF2's tests of this slab with Cl, CO and an adatom, a finer k-mesh than the energies' moved an energy of adsorption by up to 0.02 eV (1.3%), a wider cell (where the site was the same) by 0.006 eV (0.4%), and more held layers by 0.03 eV (1.7%), where the percentages are of those energies' mean size. The clean slab has no moment in rev-vdW-DF2, but r²SCAN+rVV10 has a magnetic state that is 2 meV an atom lower, which isn't used.", "method": "Plane-wave PAW DFT in our DFT code. rev-vdW-DF2 made the structures and vibrations, from starts that learned potentials proposed, and r²SCAN+rVV10, optB88-vdW and RPBE are single points on those structures. optB88-vdW is close kin to rev-vdW-DF2, so their agreement shows little. RPBE has no dispersion, so it binds large fragments too weakly, to the slab and to each other. A star marks what is adsorbed. Energies are electronic, with no zero-point energy unless they say so. PET-MAD ran with D3 dispersion. The slab is Rh120, with its lowest 60 atoms held, in a cell of 1.78 nm² by 30 Å, with a dipole correction. Its k-mesh is 2×2 shifted for structures and 2×2 shifted for energies, which are extrapolated from a Gaussian smearing of 0.2 eV. Each energy had a search for lower electronic states. rev-vdW-DF2's also tested for a magnet, and the other methods have spin only where it found one. In a bond or a structure the slab's atoms are marked (s) and the layer's (l), and z is from the slab's highest atom under the layer alone. Atoms count as bonded within 1.22 times the sum of their covalent radii plus 0.1 Å, and hollows of different stacking aren't told apart. Wavenumbers are with the slab held still, so by the reduced mass the stretch of a bond to one of its atoms is too low, by up to about half where that atom is much the lighter. The layer is held still too, so the stretch of a heavy atom's bond to one of its light atoms can be several times too low. The layer's copies are spectators, and whatever the equation names is added to them. Every structure has that same count, which stay whole on the slab but are arranged anew, and its energy is taken against the layer alone, as its own search arranged it, which needn't be the lowest way. What is added can squeeze the spectators into the rest of a small cell, which can cost more than on a wide face at this coverage. Only a metal atom that is added, bare or in a complex, may bond to spectators, and not if one of its ligands is their like. Any other bond to one counts as another species, and so as another step. Whether such a layer would form, or last at a process's temperature, isn't tested here. Each reactant and product is at its lowest found, in a cell of its own with the whole layer. But Rh(acac)3* was sought by landing the free molecule, so a lower form may lie behind a barrier. A path may pass through such a form, and the values still count from the given one.", "the_layer_alone_in_rev-vdW-DF2": {"copies_by_their_bonds": {"C to 2 Rh; H to 1 Rh": 1}}, "search": "The learned potential PET-MAD began 18 scans and 40 guesses with the bonds half made, tried tops in 64 further arrangements of the spectators, and refined the lowest. DFT tried 3 of its lowest paths, and a lower one may exist. Moves between sites, of the spectators too, are taken to be faster than the step.", "known_errors": ["Against 15 barriers of small molecules on Ru, Rh, Ir and NiAl, derived from measurements (three are those of functionals that match molecular beams, one of them RPBE), the mean absolute error was 0.41 eV (46% of the mean size) in rev-vdW-DF2, 0.50 (55%) in r²SCAN+rVV10, 0.35 (39%) in optB88-vdW and 0.16 (18%) in RPBE. On average rev-vdW-DF2 put the 7 from the gas 0.56 eV (77%) too low, the 5 splittings on the surface 0.29 eV (31%) too low and the 3 recombinations 0.28 eV (22%) too high. In rev-vdW-DF2, 29 differences between them of over 0.2 eV (0.87 on average) were 58% off, and 86% had the right sign. So rev-vdW-DF2 missed our pass mark (0.2 eV and 25%, with differences under 50% off and 85% right in sign). RPBE met it. Trends between faces are barely tested. No measured case had a halogen, a precursor or a large ligand, or was on Mo or a silicide.", "In all 26 whole reactions that were checked against tabulated enthalpies (of metal halides, carbonyls and RuO₄), all four methods put the way from the gaseous precursor to the film too far uphill, by a mean 1.6 to 1.9 eV a molecule (47% to 57% of the mean size). Their spread doesn't show this error, and how it's shared among the steps is unknown.", "That check is of clean faces. Among spectators only two values were checked, water's binding among O on Ru and CO's barrier to burning among O on Rh (with 0.44 of a layer, against the measured 0.5), and the mean absolute error was 0.18 eV (20% of the mean size) in rev-vdW-DF2, 0.33 (37%) in r²SCAN+rVV10, 0.18 (21%) in optB88-vdW and 0.27 (30%) in RPBE. These are too few for a pass.", "A lower arrangement may exist. A fragment that is no step's reactant has seldom had such a start.", "Of 161 random states and tops on covered faces, a search twice as long from another seed found one lower by over 0.1 eV for 29 (18%), by 1.12 eV at most, and only a higher one for 25. It found one for 1 of the 2 that had none.", "In 14 random cases with no spin in the narrower cells, VASP's r²SCAN+rVV10 gave the saddles' heights over their two ends within 0.008 eV of this program's on average (1.0% of their mean size), and 0.04 eV at worst."], "outcome": "The top is a saddle that was converged on DFT's forces, with a negative curvature along its mode. DFT relaxations from its two sides gave the structures before and after it. Those could stop at 0.05 eV/Å, so either may be a shelf and no true minimum.", "top_above_the_reactants_eV": {"covered": {"rev-vdW-DF2": 0.43, "r²SCAN+rVV10": 0.24, "optB88-vdW": 0.64, "RPBE": 1.3, "range": "1.06 eV, 162% of their mean size (0.40 eV without RPBE)"}, "clean": {"rev-vdW-DF2": 0.41, "r²SCAN+rVV10": 0.23, "optB88-vdW": 0.62, "RPBE": 1.32}}, "top_above_the_free_molecule_eV": {"covered": {"rev-vdW-DF2": -2.38, "r²SCAN+rVV10": -3.24, "optB88-vdW": -2.34, "RPBE": 1.38, "range": "4.62 eV, 198% of their mean size (0.90 eV without RPBE)", "signs": "differ, but only by RPBE's"}, "clean": {"rev-vdW-DF2": -2.41, "r²SCAN+rVV10": -3.26, "optB88-vdW": -2.36, "RPBE": 1.34}}, "rise_of_the_top_from_the_clean_face_eV": {"rev-vdW-DF2": 0.03, "r²SCAN+rVV10": 0.02, "optB88-vdW": 0.02, "RPBE": 0.04, "range": "0.02 eV, of values near zero (0.01 eV without RPBE)", "signs": "too near zero to tell"}, "rates": {"about": "By transition-state theory, at kT/h over the highest in free energy of the top and the two sides, with no tunnelling, diffusion or count of equivalent paths. Where two fragments meet, a constant is per site, and is to be multiplied by both coverages. The adsorbate's atoms vibrate harmonically on a rigid slab, with imaginary modes and those under 50 cm⁻¹ raised to that, which understates the entropy of what is loosely bound. They leave out the layer's own vibrations and the entropy of its arrangements. The products apart have no energy here, so no rise to them is counted.", "°C": [200, 300, 400], "forward": {"rev-vdW-DF2_zero_point_change_to_the_top_eV": -0.2, "rev-vdW-DF2_prefactor_over_the_top_at_300_°C_per_s": "2.1e+11", "log10_rate_constant_per_s": {"rev-vdW-DF2": [8.8, 9.3, 9.6], "r²SCAN+rVV10": [10.8, 10.9, 11.0], "optB88-vdW": [6.6, 7.4, 8.0], "RPBE": [-0.4, 1.6, 3.1], "range": [11.2, 9.3, 7.9], "range_without_RPBE": [4.2, 3.5, 3.0]}}, "from_the_gas": {"about": "Of an ideal gas that is trapped at every collision, and then either leaves or takes this step, on 15 sites a nm². It assumes a free way to where the path begins, which may be a ready hole in the layer, so the real chance may be orders of magnitude lower.", "collisions_per_site_and_s_at_10_Pa": [4000.0, 3700.0, 3400.0], "log10_chance_per_collision_if_the_way_in_is_free": {"rev-vdW-DF2": [0.0, 0.0, 0.0], "r²SCAN+rVV10": [0.0, 0.0, 0.0], "optB88-vdW": [0.0, 0.0, 0.0], "RPBE": [-22.2, -20.0, -18.4], "range": [22.2, 20.0, 18.4], "range_without_RPBE": [0.0, 0.0, 0.0]}}}, "in_rev-vdW-DF2": {"apart": {"Rh(acac)3*": "C to 1 Rh (×3); O to 1 Rh"}, "along_the_path": {"before": {"eV_against_the_top_on_the_structures_mesh": -0.09, "parting_C16–H17_Å": 1.17, "bonded": "C to 1 Rh (×6); H to 1 Rh; O to 1 Rh (×2)"}, "top": {"eV_against_the_top_on_the_structures_mesh": 0.0, "parting_C16–H17_Å": 1.43, "bonded": "C to 1 Rh (×6); H to 2 Rh; O to 1 Rh (×2)"}, "after": {"eV_against_the_top_on_the_structures_mesh": -0.65, "parting_C16–H17_Å": 2.77, "bonded": "C to 1 Rh (×6); H to 3 Rh; O to 1 Rh (×2)"}}, "at_the_top": {"bonds_to_the_slab_Å": {"C16–Rh(s)": [2.2], "H17–Rh(s)": [1.73, 1.95], "C20–Rh(s)": [2.2], "O21–Rh(s)": [2.09], "C22–Rh(s)": [2.15], "C34–Rh(s)": [2.31], "C36–Rh(s)": [2.15], "C38–Rh(s)": [2.18], "O43–Rh(s)": [2.11]}, "own_bonds_Å": {"C2–C6": 1.51, "Rh1–O7": 2.01, "C6–O7": 1.28, "C6–C8": 1.4, "C8–C10": 1.4, "C10–C11": 1.51, "Rh1–O15": 2.0, "C10–O15": 1.28, "C16–C20": 1.51, "Rh1–O21": 2.06, "C20–O21": 1.4, "C20–C22": 1.5, "C22–C24": 1.45, "C24–C25": 1.5, "Rh1–O29": 2.03, "C24–O29": 1.27, "C30–C34": 1.51, "Rh1–O35": 2.0, "C34–O35": 1.3, "C34–C36": 1.44, "C36–C38": 1.46, "C38–C39": 1.51, "Rh1–O43": 2.02, "C38–O43": 1.35}, "bader_charge_e": -0.52, "bader_charges_e": {"Rh1": 1.4, "C2": 0.02, "C6": 0.74, "O7": -1.04, "C8": -0.05, "C10": 0.75, "C11": 0.02, "O15": -1.05, "C16": -0.14, "C20": 0.45, "O21": -0.96, "C22": -0.12, "C24": 0.79, "C25": 0.01, "O29": -1.06, "C30": -0.01, "C34": 0.66, "O35": -1.03, "C36": -0.1, "C38": 0.54, "C39": 0.02, "O43": -0.99}, "work_function_eV": {"the_layer_alone": 5.0, "with_it": 3.84}, "wavenumbers_cm-1": "684i 19 40 48 61 67 73 75 77 92 94 117 136 148 166 173 179 198 208 212 221 229 234 243 256 261 265 271 277 296 316 329 341 379 393 401 404 430 447 450 455 463 465 541 545 552 557 603 617 636 638 653 664 683 722 762 770 809 811 836 851 881 926 927 941 949 979 980 989 990 996 1003 1005 1013 1018 1019 1049 1110 1132 1156 1179 1191 1194 1256 1281 1315 1323 1338 1341 1346 1348 1350 1364 1374 1394 1402 1407 1409 1411 1414 1421 1422 1426 1448 1456 1489 1511 1540 1554 2645 2751 2905 2920 2929 2931 2954 2955 2973 2982 2993 3008 3012 3015 3016 3024 3034 3054 3054 3112", "to_the_nearest_spectators_Å": ["H27–H(l) 3.38"], "structure_Å": "Rh1 0.00 0.00 2.91; C2 1.64 0.76 6.77; H3 2.09 -0.22 6.97; H4 1.20 1.15 7.69; H5 2.45 1.43 6.44; C6 0.63 0.63 5.66; O7 1.12 0.18 4.56; C8 -0.71 0.98 5.90; H9 -0.94 1.35 6.90; C10 -1.79 0.88 5.01; C11 -3.17 1.28 5.44; H12 -3.19 1.63 6.48; H13 -3.86 0.43 5.34; H14 -3.54 2.08 4.78; O15 -1.73 0.45 3.80; C16 -3.15 -1.32 1.68; H17 -4.20 -0.56 1.09; H18 -3.17 -0.52 2.43; H19 -3.39 -2.28 2.18; C20 -1.83 -1.31 0.96; O21 -1.12 -0.12 1.18; C22 -1.01 -2.55 1.10; H23 -1.62 -3.45 0.86; C24 -0.32 -2.84 2.34; C25 0.03 -4.27 2.66; H26 1.06 -4.33 3.06; H27 -0.07 -4.92 1.78; H28 -0.65 -4.63 3.45; O29 -0.08 -2.00 3.26; C30 1.44 3.98 2.53; H31 1.27 4.18 3.60; H32 0.60 4.53 2.02; H33 2.41 4.39 2.23; C34 1.34 2.49 2.27; O35 0.21 1.97 2.67; C36 2.53 1.78 1.89; H37 3.45 2.38 1.89; C38 2.77 0.34 1.89; C39 4.14 -0.15 2.27; H40 4.26 -1.22 2.03; H41 4.28 -0.02 3.36; H42 4.92 0.42 1.74; O43 1.77 -0.54 2.08; Rh(s) -4.47 -1.88 0.01; Rh(s) -5.01 0.81 -0.04; Rh(s) -2.20 -1.39 -1.20; Rh(s) -0.35 0.38 -0.70; Rh(s) 0.21 -2.37 -0.66; Rh(s) 1.59 2.15 0.00; Rh(s) 2.11 -0.53 0.00; H(l) -1.75 -7.84 1.99"}}, "doubts": ["The barrier to getting through the layer from the gas has no estimate here, and may be what limits this step."], "run_times": ["a search for a fragment's layers with the learned potential PET-MAD (240 atoms): 11,881 s on 16 vCPUs (Intel Xeon).", "anneals by molecular dynamics, and relaxations with a learned potential, and not DFT (124 atoms): 96 s on one shared H100.", "relaxations with a learned potential, and not DFT (124 atoms): 1 s on one shared H100.", "rev-vdW-DF2 relaxation of a slab in our DFT code, 5 runs (124 atoms): 314 to 846 s each on 16 vCPUs (AMD EPYC, Intel Xeon).", "rev-vdW-DF2 single point on a slab in our DFT code, with a search for lower electronic states, 4 runs (124 to 167 atoms): 158 to 812 s each on 16 vCPUs (AMD EPYC, Intel Xeon).", "a search for a fragment's poses with the learned potential PET-MAD (163 atoms): 2,488 s on 16 vCPUs (AMD EPYC).", "a search for a step's saddles with the learned potential PET-MAD, 2 runs (163 to 167 atoms): 1,863 to 2,121 s each on 16 vCPUs (AMD EPYC, Intel Xeon).", "a search for a fragment's poses among spectators with the learned potential PET-MAD (167 atoms): 940 s on 16 vCPUs (AMD EPYC).", "rev-vdW-DF2 search for a saddle and its ends in our DFT code, with the learned potential PET-MAD choosing the steps (167 atoms): 4,551 s on 16 vCPUs (Intel Xeon).", "r²SCAN+rVV10 single point on a slab in our DFT code, with a search for lower electronic states, 2 runs (124 to 167 atoms): 491 to 554 s each on 16 vCPUs (Intel Xeon).", "optB88-vdW single point on a slab in our DFT code, with a search for lower electronic states, 2 runs (124 to 167 atoms): 126 to 305 s each on 16 vCPUs (AMD EPYC, Intel Xeon).", "RPBE single point on a slab in our DFT code, with a search for lower electronic states, 2 runs (124 to 167 atoms): 97 to 177 s each on 16 vCPUs (AMD EPYC, Intel Xeon).", "rev-vdW-DF2 force constants of an adsorbate by finite differences in our DFT code, 8 runs (167 atoms): 1,749 to 4,876 s each on 16 vCPUs (AMD EPYC, Intel Xeon)."]}